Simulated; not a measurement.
{"formula": "PrAuPb", "space_group": "P6_3/mmc", "property": "phonon-limited electrical resistivity", "method": {"name": "An attempt at harmonic phonons and their coupling to the electrons by linear response in r²SCAN, without spin–orbit coupling", "program": "our DFT code", "known_error": "In our tests, several metals that have been made had an imaginary phonon in PBEsol, and of the 48 that didn't, three had one in r²SCAN."}, "notes": ["The remaining notes are on the crystal's structure and ground state.", "A real form can lie above another if it is made at high pressure or temperature. DFT can also misrank two forms, as r²SCAN puts rutile above anatase, and hcp Co above bcc.", "Pr is calculated as trivalent, with its 4f electrons held in the core, so their moment and levels are left out. Its PAW file is pslibrary's, regenerated with an added f projector that was set by agreement with VASP.", "The ground state's values with spin–orbit coupling are our DFT code's without it, plus the changes that VASP finds in r²SCAN, since our DFT code can't add it with our PAW files that hold 4f electrons in the core."], "structure": {"cell": {"a": 4.817, "c": 8.023}, "sites": [["Pr", "2a", 0, 0, 0], ["Au", "2c", "1/3", "2/3", 0.25], ["Pb", "2d", "1/3", "2/3", 0.75]], "relaxed_in": "r²SCAN", "starting_structure": "a calculated one from the Materials Project"}, "values": {"resistivity_300K_microohm_cm": null}, "ground_state": {"method": "r²SCAN", "program": "our DFT code", "energy_above_hull_meV_per_atom": 133, "magnetic_order_without_4f_moments": "none"}, "notes_on_the_results": {"notes": ["No value is given. In r²SCAN it has an imaginary harmonic phonon, of 9.8i meV at Γ. The crystal may distort, or be held by its atoms' own motion, or the functional may be wrong. In that phonon, Au has 52% of the atoms' mean square displacement and Pb 48%. That displacement is 100% along c. Of the mean square motion between Au and its nearest neighbours (Pb), nearly all is across the bonds. Spin–orbit coupling is left out, which may matter with Au and Pb.", "The remaining notes are on the crystal's structure and ground state.", "The crystal lies 133 meV per atom above another structure of this formula, one built by analogy with a form of GdAuPb, in space group F-43m."]}, "run_times": {"this_property": ["Our DFT code, r²SCAN single point, 2 runs (6 atoms): 7 s (75 k-points) and 19 s (600 k-points) on 4 vCPUs (Intel Xeon).", "Our DFT code, r²SCAN relaxation (6 atoms, 320 k-points, 4 steps): 21 s on 4 vCPUs (Intel Xeon).", "Our DFT code, r²SCAN DFPT electron–phonon coupling with its ground state, Boltzmann resistivity and Eliashberg equations, stopped early after an imaginary phonon (6 atoms, 144 k-points, 18-point q-mesh): 4.0 min on 16 vCPUs (Intel Xeon).", "Together these used 67 vCPU-minutes."]}}